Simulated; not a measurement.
{"formula": "BaGa2GeSe6", "space_group": "P1", "property": "Pockels effect", "method": {"name": "r²SCAN perturbation theory for χ⁽²⁾, the Raman tensors and the Born charges, and r²SCAN+rVV10 finite displacements for the vibrations at Γ, in a clamped cell at 0 K and at low optical frequency", "program": "The DFT code, with our own scripts for combining those by Veithen, Gonze and Ghosez's formula", "known_error": "In our tests on ten bulk crystals with gaps over 1.5 eV in r²SCAN, a main entry was typically 16% from the measured one and 0.6 to 1.3 times it, but three or four times off against films of AlN and GaN, and other entries were rougher."}, "notes": ["r is in Voigt's notation, with x along a and y in the plane of a and b. Symmetry gives the entries that aren't listed, and all change sign in the inverted crystal.", "Each largest value is over all polarisations of the light and directions of the field. The field's sense, which isn't given, is the one that makes r positive, and its parts' signs follow that.", "A field E changes the refractive index n by −n³rE/2.", "The electrons' and the ions' parts are given for the six largest entries only.", "The remaining notes are on the crystal's structure and ground state.", "The gap in r²SCAN+rVV10 is typically 20 to 30% too narrow, by our tests."], "values": {"largest_r_pm_per_V": 6.02, "largest_n3r_pm_per_V": 101, "largest_n3r_over_the_permittivity_along_the_field_pm_per_V": 7.13, "of_the_largest_r": {"light_polarised": "at θ = 79° from z and φ = 120° from x", "field": "at θ = 80° from z and φ = 115° from x", "electrons_part_pm_per_V": 4.24, "ions_part_pm_per_V": 1.78, "clamped_permittivity_along_the_field": 14.2, "vibrations_that_give_most": [{"frequency_cm-1": 88, "part_pm_per_V": 1.13, "kinetic_energy": "82% on Se and 12% on Ga"}, {"frequency_cm-1": 235, "part_pm_per_V": -0.47, "kinetic_energy": "53% on Se and 45% on Ga"}]}, "r_pm_per_V": {"r11": -3.71, "r22": -3.39, "r12": -2.91, "r61": -2.58, "r43": 2.28, "r33": -2.24, "r62": 1.92, "r23": -1.77, "r42": -1.74, "r21": 1.68, "r32": 1.28, "r51": 0.83, "r31": 0.82, "r53": 0.63, "r41": 0.61, "r52": 0.44, "r63": 0.36, "r13": -0.23}, "electrons_parts_pm_per_V": {"r11": -3.32, "r22": -2.24, "r12": -2.02, "r61": -1.98, "r43": 2.14, "r33": -0.96}, "ions_parts_pm_per_V": {"r11": -0.39, "r22": -1.15, "r12": -0.88, "r61": -0.6, "r43": 0.15, "r33": -1.28}, "refractive_indices_for_light_polarised": {"at θ = 48° from z and φ = −119° from x": 2.525, "at θ = 82° from z and φ = 144° from x": 2.547, "at θ = 43° from z and φ = 46° from x": 2.637}}, "structure": {"cell": {"a": 6.482, "b": 6.543, "c": 6.621, "alpha": 99.33, "beta": 102.23, "gamma": 99.08}, "sites": [["Ba", "1a", 0, 0, 0], ["Ga", "1a", 0.5412, 0.394, 0.8313], ["Ga", "1a", 0.806, 0.5329, 0.4162], ["Ge", "1a", 0.389, 0.8206, 0.5576], ["Se", "1a", 0.1259, 0.5893, 0.2783], ["Se", "1a", 0.2496, 0.1347, 0.5843], ["Se", "1a", 0.4455, 0.7372, 0.8956], ["Se", "1a", 0.5755, 0.2554, 0.1467], ["Se", "1a", 0.7219, 0.881, 0.4672], ["Se", "1a", 0.8866, 0.4474, 0.7573]], "relaxed_in": "r²SCAN+rVV10", "starting_structure": "a calculated one from the Materials Project"}, "ground_state": {"method": "r²SCAN+rVV10", "program": "dft", "energy_above_hull_meV_per_atom": 0, "magnetic_order": "none"}, "notes_on_the_results": {"notes": ["The electrons' response keeps r²SCAN's own gap, which is about 2.3 eV on its k-mesh, though a mesh can miss the band edges. The cell is clamped, as above its acoustic resonances, so the part that a piezoelectric strain adds is left out.", "The product n³r is largest for about the same light and field as r.", "The ratio of n³r to the clamped permittivity along the field is largest for about the same light and field as r."]}, "run_times": {"this_property": ["r²SCAN DFPT Raman tensors and χ⁽²⁾ with their ground state (10 atoms, 4×4×4 k-mesh, further k-points of its own for the field's response): 9.2 min on 16 vCPUs (AMD EPYC).", "r²SCAN+rVV10 finite-difference Γ-point phonons with their ground state (10 atoms, 60 k-points): 2.5 min on 16 vCPUs (AMD EPYC).", "r²SCAN DFPT permittivity and Born charges with their ground state (10 atoms, 60 k-points, further k-points of its own for the field's response): 47 s on 16 vCPUs (AMD EPYC).", "Together these used 3.3 vCPU-hours."]}}